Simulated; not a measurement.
{"formula": "HgGaAlTe2Se2", "space_group": "C2", "property": "effective masses", "method": {"name": "r²SCAN+rVV10 without spin–orbit coupling or phonons, as the bare bands' conductivity masses, averaged over each edge's carriers at 300 K", "program": "The DFT code and BoltzTraP2 26.3.1", "known_error": "In our tests against HSE06 with spin–orbit coupling, r²SCAN's mean masses were 8% off for the electrons of 12 semiconductors and 13% off for the holes of nine, which were mostly too light."}, "notes": ["A carrier's mass is the harmonic mean over directions.", "The distance to the next band is the least at one k-point, among the states within 0.1 eV of the edge.", "Spin–orbit coupling on its heavy atoms can change the masses markedly.", "Coordinates of k are in the reciprocal axes of the conventional cell.", "The remaining notes are on the crystal's structure and ground state.", "Without spin–orbit coupling, a narrow gap in r²SCAN+rVV10 of a compound of Sb, Te, Hg or Tl can be too wide as well as too narrow.", "With spin–orbit coupling a gap in r²SCAN+rVV10 is usually too narrow, so it needn't be nearer the real one than the gap without."], "values": {"electron_mass_mₑ": 0.19, "electron_masses_by_direction_mₑ": {"at 4° from a": 0.15, "along b": 0.2, "at 4° from the normal to the ab plane": 0.25}, "electron_density_of_states_mass_mₑ": 0.19, "effective_density_of_conduction_states_at_300_K_per_cm3": 2.1e+18, "conduction_bottom_at": "zone-boundary point k = (1, 0, −0.5)", "distance_to_the_next_conduction_band_eV": 1.77, "hole_mass_mₑ": 0.42, "hole_masses_by_direction_mₑ": {"at 8° from a": 0.19, "along b": 0.71, "at 8° from the normal to the ab plane": 1.9}, "hole_density_of_states_mass_mₑ": 0.58, "effective_density_of_valence_states_at_300_K_per_cm3": 1.1e+19, "valence_top_at": "Γ", "distance_to_the_next_valence_band_eV": 0.13}, "structure": {"cell": {"a": 8.352, "b": 11.125, "c": 5.971, "beta": 133.38}, "sites": [["Hg", "2a", 0, 0, 0], ["Ga", "2a", 0, 0.49, 0], ["Al", "2b", 0, 0.2589, 0.5], ["Te", "4c", 0.2144, 0.6387, 0.4669], ["Se", "4c", 0.2279, 0.3587, 0.9913]], "relaxed_in": "r²SCAN+rVV10", "starting_structure": "a calculated one from the Open Quantum Materials Database"}, "ground_state": {"method": "r²SCAN+rVV10", "program": "dft", "energy_above_hull_meV_per_atom": 43, "magnetic_order": "none"}, "run_times": {"this_property": ["r²SCAN+rVV10 single point with band energies, 2 runs (7 atoms, 48 k-points): 20 s (bands at 26 k-points) and 33 s (bands at 75 k-points) on 4 vCPUs (Intel Xeon).", "r²SCAN+rVV10 single point with band energies, 4 runs (7 atoms, 48 k-points): from 15 s to 21 s (both of those: bands at 320 k-points) on 16 vCPUs (Intel Xeon), summing to 69 s.", "BoltzTraP2, band interpolation and Boltzmann transport (7 atoms, 4 bands, 607 irreducible k-points): 24 s on 4 vCPUs (Intel Xeon).", "Together these used 24 vCPU-minutes."]}}